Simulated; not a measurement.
{"formula": "NbV4W", "space_group": "F-43m", "property": "optical response and colour of a metal", "method": {"name": "r²SCAN", "program": "dft", "known_error": "In our tests on 21 metals, its reflectance near 633 nm missed the measured one by 4 percentage points in the median, but by 19 to 28 in copper, TiN and AuAl₂, and in an earlier test by 38 in VN."}, "notes": ["The spectrum is that of independent particles, without local fields or spin–orbit coupling. The free electrons' damping isn't calculated, but taken as 0.1 eV. The transitions between bands are smeared by 0.1 eV, and their lifetimes, which would smooth peaks and dips, are left out.", "A reflectance is a flat surface's at normal incidence, and the colour is that of its mirror reflection in daylight. They and ε are means over polarisations. The film is free-standing and has that mean ε, and the sunlight is AM1.5G. The sphere is far smaller than the wavelength, and a value for a range is a mean over photon energy.", "The lowest plasmon is taken as the first energy at which ε₁ rises through zero with an ε₂ under 2, or under 5 if that zero is sharp. The strongest peak of energy loss can lie far higher. Over 8 eV ε₁ often grazes zero, so the plasmon can be many eV wide, and another zero could have counted. Its energy hasn't been tested against measurement."], "values": {"unscreened_plasma_energy_of_free_electrons_eV": 3.41, "lowest_plasmon_eV": 21.23, "interband_onset_eV": null, "reflectance_percent": {"450 nm": 58, "550 nm": 63, "633 nm": 63, "650 nm": 63}, "permittivity_at_633_nm": {"ε1": 8.3, "ε2": 44}, "interband_ε2": {"0.5 eV": 44, "0.75 eV": 51, "1 eV": 37, "1.25 eV": 35, "1.5 eV": 41, "2 eV": 44, "3 eV": 20, "5 eV": 19}, "colour_CIELAB": {"L*": 84, "a*": -3, "b*": 4, "C*": 5}, "sunlight_absorbed_by_an_opaque_piece_percent": 39, "daylight_through_a_10_nm_film_percent": 10, "absorption_of_a_small_sphere_in_water_um2_per_um3": {"400 to 700 nm": 9.4, "700 to 1350 nm": 2.7}, "mean_interband_ε2_from_800_to_2500_nm": 41}, "structure": {"cell": {"a": 7.043}, "sites": [["Nb", "4a", 0, 0, 0], ["V", "16e", 0.625, 0.625, 0.625], ["W", "4c", 0.25, 0.25, 0.25]], "relaxed_in": "r²SCAN", "starting_structure": "a calculated one from the Open Quantum Materials Database"}, "ground_state": {"method": "r²SCAN", "program": "dft", "energy_above_hull_meV_per_atom": 0, "magnetic_order": "none"}, "notes_on_the_results": {"notes": ["The mean ε₁ first rises through zero at 0.47 eV, but with an ε₂ of 57 that is too damped to count as a plasmon. The lowest zero that is sharp, or has little loss, is the plasmon at 21.23 eV.", "Up to 8 eV, the mean ε₂ of the transitions between bands has local peaks of 43 at 1.9 eV and 28 at 4.6 eV. It is already over 1 at 0.3 eV, the lowest energy that is looked at, so no onset is given. A clear window, in which it stays under 1 just above the plasmon, is looked for only where the plasmon lies under 5 eV.", "Between 0.5 and 5 eV, a small sphere of it in water absorbs with its most prominent peak at 3.38 eV, where its cross-section for each volume is 23 μm² per μm³ and ε is −0.51 + 15i. The sphere's plasmon needs ε₁ near −3.5 and a small ε₂."]}, "run_times": {"this_property": ["r²SCAN single point with independent-particle optics (6 atoms, 9×9×9 k-mesh, 58 empty bands, k·p interpolation between the k-points): 3.6 min on 4 vCPUs (Intel Xeon)."]}}